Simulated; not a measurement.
{"formula": "TiNiGa", "space_group": "P-62m", "property": "relaxed structure and formation energy", "method": {"name": "r²SCAN", "program": "dft", "known_error": "On alloys and other crystals with few anions or none in our tests, it missed measured formation enthalpies by 0.05 eV per atom and volumes by 1.5% on average."}, "notes": ["A learned potential took the relaxation's first steps, and DFT finished it. No distortion of lower symmetry was looked for, except any that an order of spins or orbitals brings, so the crystal may be unstable against one.", "The hull is built from a list of measured and predicted phases of these elements, in the same method. Most of those were relaxed by a learned potential and then loosely by DFT, which in a few left the potential's cell as it was.", "In our tests the cohesive energies of 22 transition metals missed by 0.4 eV per atom on average, and a compound carries its elements' errors in proportion.", "The states at the Fermi level are averaged over about 0.1 eV.", "A label such as Ni1 counts that element's sites, in the structure's order.", "The formation energy is relative to ω-Ti (lower in r²SCAN than its usual form), ferromagnetic fcc Ni and α-Ga."], "caution": "Some of these results are doubtful; see the notes after them.", "structure": {"cell": {"a": 6.755, "c": 3.102}, "sites": [["Ti", "3f", 0.3927, 0, 0], ["Ni", "1a", 0, 0, 0], ["Ni", "2d", "1/3", "2/3", 0.5], ["Ga", "3g", 0.727, 0, 0.5]], "relaxed_in": "r²SCAN", "before_relaxation": {"source": "a measured one from the Crystallography Open Database", "space_group": "P-62m", "cell": {"a": 6.798, "c": 3.167}, "sites": [["Ti", "3f", 0.385, 0, 0], ["Ni", "1a", 0, 0, 0], ["Ni", "2d", "1/3", "2/3", 0.5], ["Ga", "3g", 0.727, 0, 0.5]]}}, "values": {"formation_energy_eV_per_atom": -0.581, "energy_above_hull_meV_per_atom": 0, "cohesive_energy_eV_per_atom": 4.64, "band_gap_eV": 0.0, "states_at_fermi_level_per_eV_per_atom": 0.44, "unenhanced_sommerfeld_coefficient_mJ_per_K2_per_mol_of_atoms": 1.05, "density_g_per_cm3": 7.16, "volume_Å3_per_atom": 13.62, "magnetic_order": "antiferromagnetic", "kind_of_order_is_decided_in_this_method": false, "net_moment_μB_per_formula_unit": 0.0, "dimensions_of_bonding": 3, "is_polar": false, "nearest_neighbours_Å": {"Ni–Ga": 2.41, "Ti–Ni": 2.59}, "neighbours": {"Ti": "5 Ni (4 at 2.59 and 1 at 2.65 Å), 6 Ga (2 at 2.74 and 4 at 2.82 Å) and 2 Ti at 3.10 Å", "Ni1": "6 Ga at 2.41 Å and 3 Ti at 2.65 Å", "Ni2": "3 Ga at 2.48 Å, 6 Ti at 2.59 Å and 2 Ni at 3.10 Å", "Ga": "4 Ni (2 at 2.41 and 2 at 2.48 Å) and 6 Ti (2 at 2.74 and 4 at 2.82 Å)"}, "shortest_distances_of_other_pairs_Å": {"Ga–Ga": 3.1}, "lowest_mixture_of_other_formulas": [{"formula": "Ni2TiGa", "space_group": "Fm-3m", "share_of_atoms": 0.667, "formation_energy_eV_per_atom": -0.555, "structure_is_from": "the Materials Project"}, {"formula": "TiGa", "space_group": "P4/mmm", "share_of_atoms": 0.333, "formation_energy_eV_per_atom": -0.527, "structure_is_from": "the Materials Project"}], "energy_above_that_mixture_meV_per_atom": -35}, "measured": ["Measured at an unlisted temperature: a = 6.798 Å and c = 3.167 Å (Dopovidi Akademii Nauk Ukrains'koi RSR, Seriya B: Geologichni, Khimichni ta Biologichni Nauki, page 35, 1983; COD 1522447). The relaxed volume is 3.3% smaller. In the measured cell, the relaxed fractional coordinates put every atom within 0.06 Å of its measured place.", "Measured: volume 14.08 Å³/atom (diffraction)."], "notes_on_the_results": {"notes": ["Learned potentials relaxed some other structures of this formula and put them higher, and DFT didn't calculate them, so one may still be lower. The nearest is in space group P6_3/mmc, and is estimated to lie about 35 meV per atom higher.", "The relaxed crystal is itself among the listed phases, one from the Materials Project, and the Materials Project or the COD lists a sample in its space group.", "The magnetic order is undecided, since the lowest states are too close to rank with confidence. DFT often gives a metal weak moments that the real one lacks, so this one's may not be real.", "In its magnetic order, a distortion shifts atoms by up to 0.02 Å, which is averaged out in the structure that is given."]}, "run_times": {"relaxation_and_ground_state": ["r²SCAN single point, 8 runs (9 atoms): from 24 s (468 k-points, light settings) to 14 min (468 k-points, spin-polarised, light settings) on 4 vCPUs (AMD EPYC), summing to 25 min.", "r²SCAN single point, 7 runs (spin-polarised): from 35 s (18 atoms, 234 k-points, light settings) to 8.8 min (18 atoms, 512 k-points) on 16 vCPUs (AMD EPYC), summing to 25 min.", "r²SCAN relaxation, 2 runs (spin-polarised): 41 s (9 atoms, 432 k-points, 4 steps) and 13 min (18 atoms, 512 k-points, 7 steps) on 16 vCPUs.", "r²SCAN relaxation (9 atoms, 432 k-points, 6 steps): 95 s on 4 vCPUs (AMD EPYC).", "r²SCAN relaxation, unconverged (18 atoms, 512 k-points, spin-polarised, 28 steps): 25 min on 16 vCPUs (AMD EPYC).", "r²SCAN single point with band energies (18 atoms, 512 k-points, bands at 187 k-points, spin-polarised): 5.6 min on 16 vCPUs (AMD EPYC).", "Together these used 20 vCPU-hours."]}}